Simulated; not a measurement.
{"formula": "NaCr3O8", "space_group": "C2/m", "property": "relaxed structure and formation energy", "method": {"name": "r²SCAN+U (U = 1 eV on Cr)", "program": "dft", "known_error": "On oxides and halides with a U in our tests, it missed measured formation enthalpies by 0.03 eV per atom and volumes by 1% on average. Its competing phases and elements may have used any of our builds. Put on one zero, their energies agreed within 0.13 meV per atom in nine of ten, but about one magnetic run in fifty ended in another state."}, "notes": ["A learned potential took the relaxation's first steps, and DFT finished it. No distortion of lower symmetry was looked for, except any that an order of spins or orbitals brings, so the crystal may be unstable against one.", "The hull is built from a list of measured and predicted phases of these elements, in the same method. Most of those were relaxed by a learned potential and then loosely by DFT, which in a few left the potential's cell as it was.", "The energies of the metals with a U, and of O₂, F₂ and Cl₂, each have a shift that is fitted to measured formation enthalpies.", "A label such as Cr1 counts that element's sites, in the structure's order.", "The formation energy is relative to bcc Na, Cr's fitted energy and O₂'s fitted energy.", "Our list of phases has no other structure of this formula, so none was compared.", "Its gap is called direct or indirect in the zone of the magnetic cell, which is twice as large as the crystal's primitive cell and folds its bands.", "In our tests on oxides, the gap in r²SCAN with a U missed measured ones by 0.5 eV on average, and was about as often too wide as too narrow.", "r²SCAN+U can choose the wrong magnetic order, or give one to a crystal that really has none."], "values": {"formation_energy_eV_per_atom": -1.917, "energy_above_hull_meV_per_atom": 0, "band_gap_eV": 1.92, "gap_is_direct": false, "least_direct_gap_eV": 2.0, "density_g_per_cm3": 3.24, "volume_Å3_per_atom": 13.11, "magnetic_order": "antiferromagnetic", "kind_of_order_is_decided_in_this_method": true, "net_moment_μB_per_formula_unit": 0.0, "dimensions_of_bonding": 3, "is_polar": false, "nearest_neighbours_Å": {"Cr–O": 1.59, "Na–O": 2.42}, "neighbours": {"Na": "6 O at 2.42 Å [NaO₆ octahedron, angles 68 to 112°]", "Cr1": "6 O (2 at 1.94 and 4 at 1.96 Å) [CrO₆ octahedron]", "Cr2": "4 O (1 at 1.59, 1 at 1.64 and 2 at 1.68 Å) [CrO₄ tetrahedron]", "O1": "2 Cr at 1.64 and 1.94 Å (144° apart)", "O2": "1 Cr at 1.59 Å and 1 Na at 2.42 Å", "O3": "2 Cr at 1.68 and 1.96 Å (134° apart) and 1 Na at 2.42 Å"}, "shortest_distances_of_other_pairs_Å": {"Cr–Cr": 3.35, "Na–Cr": 3.4}, "lowest_mixture_of_other_formulas": [{"formula": "Na2Cr2O7", "space_group": "P-1", "share_of_atoms": 0.458, "formation_energy_eV_per_atom": -1.862, "structure_is_from": "the Materials Project"}, {"formula": "Cr5O12", "space_group": "Pbcn", "share_of_atoms": 0.354, "formation_energy_eV_per_atom": -1.84, "structure_is_from": "the Materials Project"}, {"formula": "CrO2", "space_group": "P4_2/mnm", "share_of_atoms": 0.188, "formation_energy_eV_per_atom": -2.077, "structure_is_from": "the Materials Project"}], "energy_above_that_mixture_meV_per_atom": -22}, "structure": {"cell": {"a": 8.458, "b": 5.468, "c": 6.801, "beta": 89.5}, "sites": [["Na", "2a", 0, 0, 0], ["Cr", "2c", 0, 0, 0.5], ["Cr", "4i", 0.3608, 0, 0.274], ["O", "4i", 0.2263, 0, 0.4481], ["O", "4i", 0.2811, 0, 0.0637], ["O", "8j", 0.0274, 0.2478, 0.7061]], "relaxed_in": "r²SCAN+U (U = 1 eV on Cr)", "before_relaxation": {"source": "a calculated one from the Materials Project", "space_group": "C2/m", "cell": {"a": 8.713, "b": 5.549, "c": 7.028, "beta": 90.1}, "sites": [["Na", "2a", 0, 0, 0], ["Cr", "2c", 0, 0, 0.5], ["Cr", "4i", 0.3573, 0, 0.2757], ["O", "4i", 0.2237, 0, 0.4437], ["O", "4i", 0.2783, 0, 0.0677], ["O", "8j", 0.0326, 0.2477, 0.7045]]}}, "notes_on_the_results": {"notes": ["Through its 6 O, Na shares edges with 2 Cr, and corners with 6 Cr. Through its 6 O, Cr1 shares edges with 2 Na, and corners with 6 Cr (Cr–O–Cr 134 to 144°). Through its 4 O, Cr2 shares corners with 3 Na and 3 Cr (Cr–O–Cr 134 to 144°).", "The relaxed crystal is itself among the listed phases, one from the Materials Project, and the Materials Project or the COD lists a sample in its space group.", "Occupations of the d shells' natural orbitals, out of 1 for each spin, with U = 1 eV on Cr: Cr1, majority 0.96, 0.95, 0.94, 0.30 × 2 and minority 0.24 × 2, 0.10, 0.09 × 2; Cr2, majority 0.45 × 3, 0.43, 0.42 and minority 0.45, 0.44, 0.43, 0.42, 0.39."]}, "run_times": {"relaxation_and_ground_state": ["r²SCAN+U single point, 10 runs: from 6 s (12 atoms, 48 k-points, light settings) to 11 s (24 atoms, 24 k-points, spin-polarised, light settings) on 4 vCPUs, summing to 88 s.", "r²SCAN+U single point, 5 runs (spin-polarised): from 6 s (24 atoms, 24 k-points, light settings) to 11 s (24 atoms, 144 k-points) on 16 vCPUs (AMD EPYC), summing to 41 s.", "r²SCAN+U relaxation (12 atoms, 64 k-points, spin-polarised, 7 steps): 6 s on 16 vCPUs (AMD EPYC).", "r²SCAN+U single point with band energies, 3 runs (24 atoms, 144 k-points, spin-polarised): from 15 s (bands at 37 k-points) to 33 s (bands at 101 k-points) on 16 vCPUs (AMD EPYC), summing to 68 s.", "Together these used 37 vCPU-minutes."]}}